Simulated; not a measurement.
{"formula": "ScMnFeB2", "space_group": "I-4m2", "property": "plasma frequency and Fermi velocity", "method": {"name": "r²SCAN", "program": "The DFT code and BoltzTraP2 26.3.1", "known_error": "In our tests on 28 metals, its plasma frequencies missed the measured ones by 13% in the median and were mostly too high, most of all in the magnets Fe and FeSn, at 1.7 and 2.6 times the measured."}, "notes": ["BoltzTraP2 interpolated the bands from 192 irreducible k-points. The sums over the Fermi surface are at 300 K, without spin–orbit coupling. The plasma frequency is Drude's, unscreened. All electrons are taken to have one mean free path λ, which isn't calculated. Correlations that make electrons heavier are left out.", "These are the figures of the magnetic order that is given, and can change much with that order.", "The remaining notes are on the crystal's structure and ground state.", "r²SCAN puts the magnetic metals Cr, Fe and Co too low in energy beside many of their compounds, so one that has been made can seem unstable, most of all where that element is among its competing phases.", "r²SCAN can give a metal moments that are too large, or that the real one lacks, and can choose the wrong order."], "structure": {"cell": {"a": 3.413, "c": 9.125}, "sites": [["Sc", "2a", 0, 0, 0], ["Mn", "2c", 0, 0.5, 0.25], ["Fe", "2d", 0, 0.5, 0.75], ["B", "4e", 0, 0, 0.3992]], "relaxed_in": "r²SCAN", "starting_structure": "a calculated one from the Alexandria database"}, "values": {"plasma_frequency_eV": 3.47, "rms_fermi_velocity_1e5_m_per_s": 3.67, "resistivity_times_mean_free_path_1e-16_ohm_m2": 15.6, "lowest_plasma_frequency_eV": 1.39, "highest_plasma_frequency_eV": 4.14, "resistivity_times_mean_free_path_along_best_axis_1e-16_ohm_m2": 11.2, "resistivity_times_mean_free_path_along_worst_axis_1e-16_ohm_m2": 78.0}, "ground_state": {"method": "r²SCAN", "program": "dft", "energy_above_hull_meV_per_atom": 66, "magnetic_order": "antiferromagnetic"}, "notes_on_the_results": {"notes": ["The plasma frequency is 4.14 eV in the ab plane and 1.39 along c, with a root mean square of 3.47. On their own k-mesh, these sums have 0.36 states per eV and atom at the Fermi level.", "The resistivity times λ is 11.2 × 10⁻¹⁶ Ω m² in the ab plane and 78.0 along c, with a harmonic mean of 15.6."]}, "run_times": {"this_property": ["r²SCAN single point with band energies, 3 runs (10 atoms, 800 k-points, spin-polarised): from 29 s (bands at 84 k-points) to 51 s (bands at 192 k-points) on 16 vCPUs (Intel Xeon), summing to 1.9 min.", "BoltzTraP2, band interpolation and Boltzmann transport, 2 runs (10 atoms, 14 bands): 5 s (84 irreducible k-points) and 6 s (192 irreducible k-points) on 4 vCPUs (Intel Xeon).", "Together these used 32 vCPU-minutes."]}}